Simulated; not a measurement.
{"formula": "HfZrTiPd4As4", "space_group": "Pm", "property": "Bader charges", "method": {"name": "r²SCAN, with Bader's analysis of the density", "program": "our DFT code", "known_error": "In our tests on over 100 crystals, our DFT code's and VASP's mean charges of an element differed by 0.01 e in the median, and by about 0.3 e at most, in perchlorates, where our DFT code's match a calculation with all the electrons."}, "notes": ["Sites are numbered by element in the order of the structure's list, and are given only where an element's atoms differ by 0.05 e or more.", "A Bader charge is not an oxidation state: in a salt it's usually smaller, and in an alloy it also counts how the atoms share the space.", "Our own script averages the atoms' charges, and gives any maximum of the density on a bond between two like atoms of a non-metal or metalloid to those atoms.", "Electrons between the atoms, as in an electride, count as an atom's unless the density has a maximum there.", "The values leave out spin–orbit coupling."], "values": {"mean_charges_e": {"Hf": 1.72, "Zr": 1.67, "Ti": 1.51, "Pd": -0.44, "As": -0.78}, "charges_of_unlike_sites_e": {"Pd1": -0.38, "Pd2": -0.34, "Pd3": -0.5, "Pd4": -0.54, "As1": -0.72, "As2": -0.56, "As3": -0.85, "As4": -0.99}, "mean_basin_volumes_Å3": {"Hf": 13.6, "Zr": 13.9, "Ti": 11.0, "Pd": 18.2, "As": 20.9}}, "structure": {"cell": {"a": 6.604, "b": 3.868, "c": 7.627, "beta": 90.72}, "sites": [["Hf", "1a", 0, 0, 0], ["Zr", "1a", 0.4975, 0, 0.1369], ["Ti", "1b", 0.9211, 0.5, 0.6259], ["Pd", "1a", 0.0856, 0, 0.3772], ["Pd", "1a", 0.5985, 0, 0.7524], ["Pd", "1b", 0.3049, 0.5, 0.8736], ["Pd", "1b", 0.82, 0.5, 0.2531], ["As", "1a", 0.1926, 0, 0.6861], ["As", "1a", 0.6913, 0, 0.4448], ["As", "1b", 0.2222, 0.5, 0.1997], ["As", "1b", 0.7155, 0.5, 0.9331]], "relaxed_in": "r²SCAN", "starting_structure": "a calculated one from the Open Quantum Materials Database"}, "ground_state": {"method": "r²SCAN", "program": "our DFT code", "energy_above_hull_meV_per_atom": 27, "magnetic_order": "none"}, "run_times": {"this_property": ["Our DFT code, r²SCAN single point with Bader charges (11 atoms, 448 k-points): 30 s on 16 vCPUs (Intel Xeon)."]}}